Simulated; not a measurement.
{"formula": "C10H22Cl6Ga2Se2", "space_group": "P-1", "property": "effective masses", "method": {"name": "r²SCAN+rVV10 without spin–orbit coupling or phonons, as the bare bands' conductivity masses, averaged over each edge's carriers at 300 K", "program": "The DFT code and BoltzTraP2 26.3.1"}, "notes": ["A carrier's mass is the harmonic mean over directions.", "The distance to the next band is the least at one k-point, among the states within 0.1 eV of the edge.", "Coordinates of k are in the reciprocal axes of the conventional cell.", "The remaining notes are on the crystal's structure and ground state.", "In a crystal of molecules, the gap in r²SCAN+rVV10 was typically 35 to 45% narrower than by G₀W₀ in our tests."], "caution": "Some of these results are doubtful; see the notes after them.", "values": {"electron_mass_mₑ": 1.4, "electron_masses_by_direction_mₑ": {"at 20° from [1−10]": 1.1, "at 21° from [11−1]": 1.4, "at 9° from [101]": 1.8}, "electron_density_of_states_mass_mₑ": 2.0, "effective_density_of_conduction_states_at_300_K_per_cm3": 6.9e+19, "conduction_bottom_at": "near k = (−0.15, 0.01, 0.1)", "distance_to_the_next_conduction_band_eV": 0.1, "hole_mass_mₑ": 3.8, "hole_masses_by_direction_mₑ": {"at 6° from b": 1.7, "at 7° from the normal to the bc plane": 6.0, "at 2° from the normal to the ab plane": 29}, "hole_density_of_states_mass_mₑ": 5.0, "effective_density_of_valence_states_at_300_K_per_cm3": 2.8e+20, "valence_top_at": "Γ", "distance_to_the_next_valence_band_eV": 0.01}, "structure": {"cell": {"a": 6.145, "b": 7.131, "c": 12.81, "alpha": 86, "beta": 85.42, "gamma": 66.68}, "sites": [["Ga", "2i", 0.2478, 0.4724, 0.1949], ["C", "2i", 0.3087, 0.951, 0.35], ["C", "2i", 0.3065, 0.7907, 0.5315], ["C", "2i", 0.4574, 0.8005, 0.4329], ["C", "2i", 0.4603, 0.9687, 0.2535], ["C", "2i", 0.4875, 0.0961, 0.0257], ["H", "2i", 0.173, 0.8998, 0.3281], ["H", "2i", 0.1738, 0.732, 0.5154], ["H", "2i", 0.212, 0.9423, 0.5633], ["H", "2i", 0.2147, 0.1012, 0.3833], ["H", "2i", 0.3489, 0.9136, 0.9426], ["H", "2i", 0.4156, 0.6906, 0.5921], ["H", "2i", 0.3997, 0.1549, 0.5481], ["H", "2i", 0.4145, 0.9635, 0.7319], ["H", "2i", 0.4183, 0.2325, 0.9743], ["H", "2i", 0.4443, 0.1776, 0.783], ["H", "2i", 0.4556, 0.3509, 0.5996], ["Se", "2i", 0.2501, 0.1439, 0.1452], ["Cl", "2i", 0.0569, 0.7115, 0.0821], ["Cl", "2i", 0.0802, 0.5254, 0.3507], ["Cl", "2i", 0.381, 0.5687, 0.814]], "relaxed_in": "r²SCAN+rVV10", "starting_structure": "a measured one from the Crystallography Open Database"}, "ground_state": {"method": "r²SCAN+rVV10", "program": "dft", "energy_above_hull_meV_per_atom": 22, "magnetic_order": "none"}, "notes_on_the_results": {"on_the_method": {"known_error": "We have no test on crystals of molecules or on bands as narrow as its holes', whose masses depend strongly on the functional, and whose real carriers often hop as small polarons."}}, "run_times": {"this_property": ["r²SCAN+rVV10 single point with band energies, 6 runs (42 atoms, 24 k-points): from 10 s (bands at 2 k-points) to 46 s (bands at 320 k-points) on 16 vCPUs, summing to 2.9 min.", "BoltzTraP2, band interpolation and Boltzmann transport (42 atoms, 7 bands, 579 irreducible k-points): 8 s on 4 vCPUs (AMD EPYC).", "Together these used 47 vCPU-minutes."]}}